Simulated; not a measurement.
{"material": "amorphous SiO₂/largely crystalline HfO₂ with an oxide layer of 75% B and 25% In", "family": "dipole layers between amorphous silica and largely crystalline hafnia", "design": {"dopant": "B", "codopant": "In", "share": 25}, "added_cations_1e14_per_cm2": {"B": 5.44, "In": 1.81}, "method": "Learned potentials made this structure. NEP89 quenched the two films, and PET-MAD relaxed them, and then, with every mass set to 25 u, melted the middle of the stack at 5000 K, held it at 3200 K for 4.5 ps, cooled it to 1400 K in 9 ps and then to 100 K, and relaxed it. r²SCAN at 500 eV (PAW, Γ point, dipole correction) then relaxed it for up to 12 steps, towards 0.12 eV/Å. Atoms tagged 0 stayed where the potentials put them, and those tagged 2 moved as one body. The undoped stacks' and crystalline oxides' values were calculated beforehand in the DFT code, with the same PAW files. A threshold shift is the vacuum step of a blank, which is the same stack with a layer of HfO₂, less this stack's.", "check_against_measurements": "This method missed its check: for six elements, differences between mean shifts were 0.32 V off, where 0.25 was allowed and predicting no change gives 0.44. That supports a large change's direction, and not its size. The other quantities are unchecked. No measured shift was compared for B. No measured shift was compared for In.", "limits": "There is no silicon channel, gate metal or fixed charge, and the layer was put at the interface by hand. The potentials have no explicit long-range electrostatics. PET-MAD's energies favour large dipoles more than r²SCAN's do, so it probably exaggerates differences between layers. The slab's free faces can set its gap. The melt's height is fixed by an assumed volume for each oxide, which the added thickness mostly repeats.", "note": "This is one small glass. Its step scatters from glass to glass by 0.6 to 1.2 V, depending on the layer, so only the mean of many is a prediction. A state's shares are as the DFT code divides it among the atoms, and another division would give other shares.", "zero_of_the_shifts": "The blank only adds HfO₂ to HfO₂, which should shift nothing, yet its vacuum step lies 0.26 ± 0.05 V from that of the stack with no layer, for an unknown cause. So the zero of these shifts is unsure by about that much, and those from the blank were mostly more negative than the measured ones. This layer's mean shift is negative from the blank and positive from the stack with no layer, so the calculation doesn't show which way it moves a threshold.", "threshold_shift_of_all_cells_V": {"mean": -0.153, "standard_error": 0.076, "cells": 126, "mean_from_the_stack_with_no_layer": 0.111}, "r2SCAN": {"vacuum_step_hafnia_less_silica_eV": -1.039, "slab_gap_eV": 3.962, "highest_filled_state_shares": {"O": 0.95, "Si": 0.0, "Hf": 0.05, "B": 0.0, "In": 0.0}, "lowest_empty_state_shares": {"O": 0.52, "Si": 0.03, "Hf": 0.16, "B": 0.02, "In": 0.27}, "threshold_shift_V": 0.023, "largest_force_left_eV_per_angstrom": 0.107, "dopants": {"B": {"effective_coordination_number": 2.92, "oxygen_bond_angstrom": 1.372, "share_of_its_oxygens_on_Si": 0.0, "share_of_its_oxygens_on_Hf": 0.94}, "In": {"effective_coordination_number": 4.75, "oxygen_bond_angstrom": 2.135, "share_of_its_oxygens_on_Si": 0.22, "share_of_its_oxygens_on_Hf": 0.67}}, "Si_O_Si_bridges": 45, "oxygens_on_one_Si": 6, "O_O_bonds": 0}, "structure_from_the_learned_potentials": {"cell_angstrom": [10.5, 10.5, 29.0], "elements": "O Si O O O Si Si Si Si O O Si O O O O Si O O O O O O Si O Si O O O O O Si O O O O Si O O Si O O Si O Si Si O O O Si Si Si Si O Si Si O Si O O O Si Si O O O O O O O O O O Hf O O O Hf Hf Hf O O O Hf O O O O Hf Hf Hf Hf O Hf Hf O O O O O Hf Hf O O O Hf Hf Hf O O O O O O O Hf O O O O O O O Hf O O Hf Hf Hf O O Hf O O O O Hf O O O O O O Hf O O O B In O O B B O O O B O B B O O In O", "tags": "10011101111111000001100011010111011110101011100001010001110100000111000122221112212121111111212211222121222122221112111221121212211122112211221211111111111111111111", "positions_angstrom": [[0.915, 1.173, 10.426], [4.524, 10.298, 5.991], [1.972, 4.996, 6.537], [3.163, 0.035, 9.837], [1.762, 3.728, 10.532], [4.28, 2.952, 12.822], [3.104, 3.962, 7.107], [9.55, 7.536, 12.337], [5.567, 9.104, 11.414], [1.084, 8.97, 9.95], [8.121, 6.74, 12.67], [1.746, 10.289, 10.574], [4.602, 9.98, 12.344], [7.317, 2.849, 10.437], [4.598, 0.019, 7.629], [3.506, 0.895, 5.328], [0.924, 6.164, 7.002], [7.426, 4.479, 6.384], [9.435, 8.549, 8.701], [0.006, 7.12, 13.533], [7.017, 9.612, 11.77], [1.912, 10.171, 6.932], [0.801, 6.593, 8.571], [9.848, 1.529, 6.335], [5.583, 4.759, 15.697], [7.29, 5.443, 12.213], [3.828, 8.836, 5.767], [9.787, 3.177, 10.996], [4.62, 3.964, 6.44], [3.365, 3.912, 13.88], [3.618, 5.723, 11.009], [0.106, 7.748, 9.51], [3.237, 8.404, 8.285], [8.451, 1.26, 12.294], [5.76, 5.357, 12.765], [3.624, 6.686, 13.56], [3.266, 10.448, 13.059], [7.57, 10.186, 7.584], [7.963, 3.972, 12.714], [2.565, 8.672, 6.811], [9.436, 9.178, 12.187], [9.697, 3.078, 6.742], [8.383, 2.743, 11.652], [5.314, 7.565, 11.689], [4.485, 6.326, 12.282], [2.15, 1.126, 6.211], [9.974, 0.565, 7.648], [9.91, 5.659, 6.618], [6.497, 2.114, 6.971], [3.248, 4.328, 10.253], [7.138, 0.727, 6.401], [8.439, 10.288, 11.556], [8.919, 4.444, 7.09], [8.658, 4.427, 8.708], [4.135, 9.626, 8.914], [7.332, 4.233, 9.585], [5.397, 9.256, 9.808], [0.781, 2.608, 11.18], [6.092, 4.233, 8.586], [1.998, 10.044, 12.156], [2.488, 2.455, 7.106], [8.942, 10.105, 8.466], [6.124, 3.7, 7.043], [1.508, 7.546, 6.328], [8.492, 1.073, 5.556], [7.241, 5.465, 10.606], [8.705, 0.133, 9.986], [10.047, 7.034, 10.853], [3.309, 4.565, 8.572], [6.03, 0.002, 5.455], [0.724, 1.404, 5.478], [4.178, 3.292, 11.221], [3.618, 2.754, 21.854], [5.368, 3.87, 22.136], [0.121, 5.281, 21.654], [5.361, 5.241, 23.605], [9.035, 6.473, 19.278], [5.129, 8.145, 17.984], [7.269, 5.347, 19.514], [7.121, 1.288, 23.245], [7.119, 0.031, 21.663], [5.134, 9.312, 19.875], [1.867, 10.491, 23.617], [6.866, 3.307, 14.932], [7.116, 8.005, 21.846], [7.55, 9.848, 15.275], [9.516, 10.167, 17.726], [0.008, 3.817, 18.024], [1.834, 2.747, 14.45], [1.989, 2.611, 18.273], [0.026, 5.208, 19.57], [3.647, 5.13, 19.275], [3.606, 5.281, 21.654], [2.524, 10.137, 16.457], [8.872, 3.869, 22.138], [8.865, 5.244, 23.606], [1.287, 6.761, 19.31], [4.118, 9.964, 17.613], [8.874, 10.492, 23.615], [5.369, 10.492, 23.618], [5.366, 9.122, 22.146], [3.638, 0.069, 19.531], [3.615, 0.03, 21.662], [2.058, 1.702, 16.175], [0.121, 2.754, 21.856], [3.612, 6.532, 23.239], [1.869, 3.872, 22.142], [8.078, 0.84, 16.607], [0.12, 0.032, 21.658], [0.114, 8.006, 21.849], [5.372, 2.434, 23.665], [1.861, 7.685, 23.669], [6.461, 1.912, 16.162], [5.379, 4.463, 19.942], [1.964, 8.999, 19.922], [3.62, 1.285, 23.245], [8.83, 4.078, 20.042], [9.052, 7.389, 16.711], [4.896, 5.936, 17.589], [1.871, 2.434, 23.672], [5.366, 7.682, 23.667], [8.862, 2.314, 15.182], [5.968, 8.068, 16.072], [7.113, 6.535, 23.234], [9.143, 9.14, 20.018], [7.111, 5.28, 21.65], [0.079, 10.394, 19.386], [8.866, 9.122, 22.142], [0.12, 1.283, 23.246], [3.026, 10.022, 14.566], [6.716, 7.267, 18.923], [8.457, 8.251, 18.303], [7.122, 2.755, 21.851], [8.862, 7.684, 23.666], [3.621, 1.998, 19.216], [1.904, 4.075, 19.949], [1.864, 9.122, 22.142], [3.614, 8.005, 21.855], [1.584, 6.326, 15.956], [3.37, 1.598, 13.159], [1.865, 5.242, 23.616], [8.87, 2.435, 23.672], [3.364, 7.757, 16.472], [0.114, 6.536, 23.239], [1.829, 0.391, 18.356], [8.625, 4.627, 15.242], [1.207, 8.646, 16.636], [1.994, 7.559, 16.386], [10.018, 6.334, 15.328], [2.99, 4.194, 17.597], [6.964, 4.693, 17.633], [2.243, 7.674, 19.485], [9.726, 2.722, 18.48], [8.603, 2.265, 17.954], [0.929, 2.384, 12.776], [6.941, 9.584, 17.522], [6.816, 9.108, 16.122], [5.728, 2.698, 13.428], [9.481, 3.557, 15.218], [5.868, 5.126, 17.01], [0.056, 1.909, 19.279], [3.525, 7.247, 19.208], [3.735, 5.864, 15.412], [0.318, 3.829, 15.13]]}, "structure_after_r2SCAN": {"cell_angstrom": [10.5, 10.5, 29.0], "elements": "O Si O O O Si Si Si Si O O Si O O O O Si O O O O O O Si O Si O O O O O Si O O O O Si O O Si O O Si O Si Si O O O Si Si Si Si O Si Si O Si O O O Si Si O O O O O O O O O O Hf O O O Hf Hf Hf O O O Hf O O O O Hf Hf Hf Hf O Hf Hf O O O O O Hf Hf O O O Hf Hf Hf O O O O O O O Hf O O O O O O O Hf O O Hf Hf Hf O O Hf O O O O Hf O O O O O O Hf O O O B In O O B B O O O B O B B O O In O", "tags": "10011101111111000001100011010111011110101011100001010001110100000111000122221112212121111111212211222121222122221112111221121212211122112211221211111111111111111111", "positions_angstrom": [[0.925, 1.167, 10.364], [4.524, 10.298, 5.991], [1.972, 4.996, 6.537], [3.179, 0.063, 9.809], [1.834, 3.702, 10.564], [4.41, 2.94, 12.644], [3.104, 3.962, 7.107], [9.632, 7.588, 12.29], [5.597, 9.075, 11.396], [1.105, 8.976, 9.904], [8.203, 6.803, 12.639], [1.76, 10.293, 10.528], [4.674, 10.02, 12.294], [7.323, 2.887, 10.427], [4.598, 0.019, 7.629], [3.506, 0.895, 5.328], [0.924, 6.164, 7.002], [7.426, 4.479, 6.384], [9.435, 8.549, 8.701], [0.17, 7.186, 13.411], [7.076, 9.526, 11.723], [1.912, 10.171, 6.932], [0.801, 6.593, 8.571], [9.848, 1.529, 6.335], [5.869, 5.025, 15.549], [7.363, 5.529, 12.155], [3.828, 8.836, 5.767], [9.82, 3.168, 10.936], [4.62, 3.964, 6.44], [3.486, 3.961, 13.584], [3.645, 5.68, 11.088], [0.118, 7.76, 9.487], [3.237, 8.404, 8.285], [8.44, 1.277, 12.25], [5.86, 5.383, 12.76], [3.692, 6.652, 13.675], [3.316, 10.493, 12.957], [7.57, 10.186, 7.584], [8.04, 4.04, 12.629], [2.565, 8.672, 6.811], [9.511, 9.227, 12.14], [9.697, 3.078, 6.742], [8.419, 2.754, 11.603], [5.271, 7.566, 11.732], [4.51, 6.298, 12.363], [2.15, 1.126, 6.211], [9.974, 0.565, 7.648], [9.91, 5.659, 6.618], [6.497, 2.114, 6.971], [3.305, 4.324, 10.239], [7.138, 0.727, 6.401], [8.454, 10.296, 11.538], [8.919, 4.444, 7.09], [8.658, 4.427, 8.708], [4.135, 9.626, 8.914], [7.33, 4.264, 9.575], [5.391, 9.214, 9.796], [0.808, 2.588, 11.136], [6.092, 4.233, 8.586], [2.041, 10.03, 12.098], [2.488, 2.455, 7.106], [8.942, 10.105, 8.466], [6.124, 3.7, 7.043], [1.508, 7.546, 6.328], [8.492, 1.073, 5.556], [7.259, 5.532, 10.556], [8.706, 0.156, 9.97], [10.065, 7.041, 10.814], [3.309, 4.565, 8.572], [6.03, 0.002, 5.455], [0.724, 1.404, 5.478], [4.334, 3.269, 11.039], [4.136, 3.181, 21.592], [5.886, 4.298, 21.874], [0.639, 5.708, 21.392], [5.879, 5.668, 23.343], [9.596, 6.872, 18.835], [5.606, 8.56, 17.789], [7.787, 5.786, 19.247], [7.639, 1.715, 22.983], [7.637, 0.458, 21.401], [5.669, 9.786, 19.619], [2.385, 10.918, 23.355], [7.002, 3.537, 14.712], [7.633, 8.432, 21.584], [7.843, 10.291, 15.002], [9.87, 10.656, 17.521], [0.529, 4.251, 17.744], [1.968, 2.9, 14.243], [2.449, 3.016, 18.0], [0.55, 5.63, 19.295], [4.142, 5.549, 19.095], [4.124, 5.708, 21.392], [2.822, 10.4, 16.392], [9.39, 4.296, 21.877], [9.383, 5.671, 23.344], [1.955, 7.087, 19.216], [4.517, 10.326, 17.391], [9.391, 10.919, 23.353], [5.886, 10.919, 23.357], [5.884, 9.549, 21.884], [4.19, 0.563, 19.291], [4.133, 0.457, 21.4], [2.354, 1.992, 16.011], [0.638, 3.181, 21.594], [4.13, 6.96, 22.977], [2.387, 4.299, 21.88], [8.387, 1.232, 16.403], [0.638, 0.459, 21.396], [0.632, 8.433, 21.587], [5.89, 2.861, 23.403], [2.379, 8.112, 23.407], [6.725, 2.265, 16.106], [5.889, 4.887, 19.695], [2.541, 9.391, 19.695], [4.138, 1.712, 22.983], [9.355, 4.53, 19.782], [9.208, 7.876, 16.324], [5.33, 6.358, 17.375], [2.389, 2.861, 23.41], [5.884, 8.109, 23.405], [9.052, 2.557, 14.85], [6.217, 8.539, 15.805], [7.631, 6.962, 22.973], [9.664, 9.499, 19.771], [7.629, 5.707, 21.388], [0.522, 10.811, 19.135], [9.384, 9.549, 21.88], [0.638, 1.71, 22.984], [3.069, 10.136, 14.483], [7.214, 7.69, 18.707], [8.912, 8.689, 18.014], [7.64, 3.182, 21.59], [9.38, 8.111, 23.404], [4.158, 2.489, 18.864], [2.416, 4.435, 19.684], [2.382, 9.549, 21.88], [4.132, 8.432, 21.593], [1.627, 6.695, 16.104], [3.432, 1.636, 12.959], [2.383, 5.669, 23.354], [9.388, 2.862, 23.41], [3.484, 8.081, 16.462], [0.632, 6.963, 22.977], [2.323, 0.848, 18.259], [8.794, 4.863, 15.046], [1.413, 9.034, 16.893], [2.106, 7.904, 16.512], [10.187, 6.512, 15.243], [3.393, 4.688, 17.265], [7.395, 5.146, 17.4], [2.859, 8.073, 19.35], [10.211, 3.159, 18.134], [9.095, 2.764, 17.558], [0.923, 2.324, 12.726], [7.337, 9.95, 17.272], [7.139, 9.516, 15.836], [5.827, 2.695, 13.321], [9.652, 3.804, 14.957], [6.271, 5.502, 16.782], [0.482, 2.327, 18.968], [4.147, 7.649, 19.097], [3.828, 6.072, 15.612], [0.498, 4.077, 14.902]]}, "run_times": ["melt and quench of 2 cells with the learned potential PET-MAD, 64 runs (164 atoms): 2,029 to 5,369 s each on 4 vCPUs (AMD EPYC, Intel Xeon).", "r²SCAN relaxation, 127 runs (164 atoms): 110 to 740 s each on 16 vCPUs (AMD EPYC, Intel Xeon).", "HSE06 single point, 4 runs (164 atoms): 589 to 679 s each on 16 vCPUs (AMD EPYC)."]}